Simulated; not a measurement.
{"formula": "CaPbSiO5", "space_group": "C2/c", "property": "effective masses", "method": {"name": "r²SCAN without spin–orbit coupling or phonons, as the bare bands' conductivity masses, averaged over each edge's carriers at 300 K", "program": "The DFT code and BoltzTraP2 26.3.1", "known_error": "In our tests against HSE06 with spin–orbit coupling, r²SCAN's mean masses were 8% off for the electrons of 12 semiconductors and 13% off for the holes of nine, which were mostly too light."}, "notes": ["A carrier's mass is the harmonic mean over directions.", "The distance to the next band is the least at one k-point, among the states within 0.1 eV of the edge.", "Coordinates of k are in the reciprocal axes of the conventional cell.", "The remaining notes are on the crystal's structure and ground state.", "The gap in r²SCAN is typically 20 to 30% too narrow, by our tests."], "values": {"electron_mass_mₑ": 0.56, "electron_masses_by_direction_mₑ": {"at 14° from c": 0.5, "along b": 0.57, "at 14° from the normal to the bc plane": 0.63}, "electron_density_of_states_mass_mₑ": 0.54, "effective_density_of_conduction_states_at_300_K_per_cm3": 1e+19, "conduction_bottom_at": "Γ", "distance_to_the_next_conduction_band_eV": 2.09, "hole_mass_mₑ": 2.2, "hole_masses_by_direction_mₑ": {"at 13° from [10−1]": 1.2, "at 9° from [101]": 2.4, "along b": 11}, "hole_density_of_states_mass_mₑ": 5.9, "effective_density_of_valence_states_at_300_K_per_cm3": 3.6e+20, "valence_top_at": "zone-boundary point k = (0.5, 0.5, 0)", "distance_to_the_next_valence_band_eV": 0.14}, "structure": {"cell": {"a": 6.778, "b": 9.124, "c": 7.284, "beta": 112.47}, "sites": [["Ca", "4e", 0, 0.3455, 0.25], ["Pb", "4a", 0, 0, 0], ["Si", "4e", 0, 0.6819, 0.25], ["O", "4e", 0, 0.1001, 0.25], ["O", "8f", 0.1212, 0.215, 0.6403], ["O", "8f", 0.1627, 0.4305, 0.9152]], "relaxed_in": "r²SCAN", "starting_structure": "a calculated one from the Alexandria database"}, "ground_state": {"method": "r²SCAN", "program": "dft", "energy_above_hull_meV_per_atom": 25, "magnetic_order": "none"}, "run_times": {"this_property": ["r²SCAN single point with band energies, 5 runs (16 atoms, 48 k-points): from 8 s (bands at 294 k-points) to 21 s (bands at 88 k-points) on 16 vCPUs, summing to 76 s.", "BoltzTraP2, band interpolation and Boltzmann transport (16 atoms, 6 bands, 601 irreducible k-points): 7 s on 4 vCPUs (AMD EPYC).", "Together these used 21 vCPU-minutes."]}}